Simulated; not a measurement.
{"formula": "YSnF7", "space_group": "P2_1/c", "property": "electric field gradients and quadrupole couplings", "method": {"name": "r²SCAN", "program": "dft", "known_error": "In our tests on 74 crystals, 83 quadrupole couplings of various elements lay typically 10% from the measured ones, and within 25% four times in five, though small ones can be far off."}, "notes": ["The gradients are for atoms at rest. Vzz is the tensor's principal value of largest size. A site's number counts its element's sites in the structure's order.", "Spin–orbit coupling is left out, which can move the gradients at and beside Sn. In our tests it moved some heavy elements' by next to nothing, and Bi's in Bi₂Se₃ by over half.", "The remaining notes are on the crystal's structure and ground state.", "The gap of a halide in r²SCAN is typically 25 to 35% too narrow, by our tests."], "values": {"sites": {"Y": {"Vzz_1e21_V_per_m2": -4.07, "asymmetry": 0.4}, "Sn": {"Vzz_1e21_V_per_m2": -1.63, "asymmetry": 0.32}, "F1": {"Vzz_1e21_V_per_m2": 12.7, "asymmetry": 0.16, "Vzz_axis": "towards a neighbouring Sn"}, "F2": {"Vzz_1e21_V_per_m2": 5.13, "asymmetry": 0.51, "Vzz_axis": "at 17° to its shortest bond (to Y)"}, "F3": {"Vzz_1e21_V_per_m2": 12.7, "asymmetry": 0.03, "Vzz_axis": "towards a neighbouring Sn"}, "F4": {"Vzz_1e21_V_per_m2": 13.0, "asymmetry": 0.1, "Vzz_axis": "towards a neighbouring Sn"}, "F5": {"Vzz_1e21_V_per_m2": 12.3, "asymmetry": 0.09, "Vzz_axis": "towards a neighbouring Sn"}, "F6": {"Vzz_1e21_V_per_m2": 13.3, "asymmetry": 0.1, "Vzz_axis": "towards a neighbouring Sn"}, "F7": {"Vzz_1e21_V_per_m2": 13.8, "asymmetry": 0.05, "Vzz_axis": "towards a neighbouring Sn"}}}, "structure": {"cell": {"a": 8.868, "b": 5.563, "c": 11.966, "beta": 117.62}, "sites": [["Y", "4e", 0.1866, 0.2416, 0.2654], ["Sn", "4e", 0.2719, 0.7433, 0.0431], ["F", "4e", 0.0226, 0.7415, 0.9462], ["F", "4e", 0.0327, 0.5864, 0.7332], ["F", "4e", 0.2558, 0.5448, 0.1741], ["F", "4e", 0.2723, 0.0252, 0.1426], ["F", "4e", 0.2782, 0.055, 0.4553], ["F", "4e", 0.2908, 0.5492, 0.4171], ["F", "4e", 0.479, 0.2268, 0.3605]], "relaxed_in": "r²SCAN", "starting_structure": "a calculated one from the Materials Project"}, "ground_state": {"method": "r²SCAN", "program": "dft", "energy_above_hull_meV_per_atom": 0, "magnetic_order": "none"}, "notes_on_the_results": {"notes": ["By Löwdin's projections, F4's p orbital along the axis of Vzz holds 1.76 electrons, and the two across it 1.94 each on average; F6's p orbital along the axis of Vzz holds 1.76 electrons, and the two across it 1.94 each on average; F7's p orbital along the axis of Vzz holds 1.75 electrons, and the two across it 1.94 each on average. These counts move charge from anions to cations, so they compare only between sites with like neighbours, and to about 0.03 electron. In our tests an imbalance of under 0.2 electron followed the gradient poorly."]}, "run_times": {"this_property": ["r²SCAN single point with electric field gradients (36 atoms, 80 k-points): 13 s on 16 vCPUs (AMD EPYC).", "r²SCAN single point (36 atoms, 80 k-points): 24 s on 16 vCPUs (AMD EPYC).", "Together these used 9.9 vCPU-minutes."]}}